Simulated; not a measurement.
{"formula": "Sc4Ru5In", "space_group": "P4/mmm", "property": "plasma frequency and Fermi velocity", "method": {"name": "r²SCAN", "program": "The DFT code and BoltzTraP2 26.3.1", "known_error": "In our tests on 28 metals, its plasma frequencies missed the measured ones by 13% in the median and were mostly too high, most of all in the magnets Fe and FeSn, at 1.7 and 2.6 times the measured."}, "notes": ["BoltzTraP2 interpolated the bands from 1995 irreducible k-points. The sums over the Fermi surface are at 300 K, without spin–orbit coupling. The plasma frequency is Drude's, unscreened. All electrons are taken to have one mean free path λ, which isn't calculated. Correlations that make electrons heavier are left out."], "structure": {"cell": {"a": 3.206, "c": 15.887}, "sites": [["Sc", "2g", 0, 0, 0.1002], ["Sc", "2g", 0, 0, 0.3011], ["Ru", "1c", 0.5, 0.5, 0], ["Ru", "2h", 0.5, 0.5, 0.2002], ["Ru", "2h", 0.5, 0.5, 0.3995], ["In", "1b", 0, 0, 0.5]], "relaxed_in": "r²SCAN", "starting_structure": "a calculated one from the Alexandria database"}, "values": {"plasma_frequency_eV": 5.66, "rms_fermi_velocity_1e5_m_per_s": 4.82, "resistivity_times_mean_free_path_1e-16_ohm_m2": 8.99, "lowest_plasma_frequency_eV": 3.75, "highest_plasma_frequency_eV": 6.4, "resistivity_times_mean_free_path_along_best_axis_1e-16_ohm_m2": 7.3, "resistivity_times_mean_free_path_along_worst_axis_1e-16_ohm_m2": 16.7}, "ground_state": {"method": "r²SCAN", "program": "dft", "energy_above_hull_meV_per_atom": 56, "magnetic_order": "none"}, "notes_on_the_results": {"notes": ["The plasma frequency is 6.40 eV in the ab plane and 3.75 along c, with a root mean square of 5.66. On their own k-mesh, these sums have 0.86 states per eV and atom at the Fermi level.", "The resistivity times λ is 7.30 × 10⁻¹⁶ Ω m² in the ab plane and 16.7 along c, with a harmonic mean of 8.99."]}, "run_times": {"this_property": ["r²SCAN single point with band energies (10 atoms, 288 k-points, bands at 57 k-points): 14 s on 4 vCPUs (AMD EPYC).", "r²SCAN single point with band energies, 9 runs (10 atoms, 288 k-points): from 10 s to 28 s (both of those: bands at 320 k-points) on 16 vCPUs, summing to 2.7 min.", "BoltzTraP2, band interpolation and Boltzmann transport, 5 runs (10 atoms): from 9 s (11 bands, 57 irreducible k-points) to 44 s (12 bands, 1,995 irreducible k-points) on 4 vCPUs (AMD EPYC), summing to 93 s.", "Together these used 50 vCPU-minutes."]}}